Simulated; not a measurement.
{"formula": "CePaO4", "space_group": "I4_1/amd", "property": "magnetic ground state among collinear orders", "method": {"name": "r²SCAN", "program": "dft", "known_error": "On compounds of Ce, Yb and the actinides in our tests, it told rightly whether a magnet has a net moment or is an antiferromagnet in 29 of 41, and gave moments to 30 of 43 that have no magnetic order. Its competing phases and elements may have used any of our builds. Put on one zero, their energies agreed within 0.13 meV per atom in nine of ten, but about one magnetic run in fifty ended in another state."}, "notes": ["The moments are spins alone, and a site's is that within a sphere whose radius is about 0.4 of its atom's shortest bond.", "The values with spin–orbit coupling rest on a further run, with no atom moved and the spins started along c. All the others leave it out. A small change in Ce's spin doesn't show that the coupling matters little.", "The polarisation is averaged over about 0.1 eV.", "Few compounds of Pa have been made, so a missing competing phase is likelier than usual.", "r²SCAN leaves the 4f electron of trivalent Ce at the Fermi level, which can make an insulator a metal. A partly filled 4f shell has several states in r²SCAN, and a calculation can end in one that is up to 0.1 eV per atom above the lowest.", "Without a U, r²SCAN can turn an insulating oxide or halide with moments into a metal.", "r²SCAN can give a metal moments that are too large, or that the real one lacks, and can choose the wrong order.", "The moment on Ce is the spin alone, without the orbital moment, which opposes the spin and is usually larger."], "caution": "Some of these results are doubtful; see the notes after them.", "values": {"magnetic_order": "ferromagnetic", "kind_of_order_is_decided_in_this_method": false, "net_moment_μB_per_formula_unit": 1.0, "magnetisation_T": 0.14, "site_moments_μB": {"Ce": 0.78, "Pa": 0.14}, "spin_polarisation_at_fermi_level_percent": 90, "whole_band_gap_of_the_insulating_spin_eV": 3.58, "with_spin_orbit": {"sizes_of_spin_moments_μB": {"Ce": 0.76}, "net_spin_moment_μB_per_formula_unit": 0.95}, "without_it_on_the_same_k_points": {"sizes_of_spin_moments_μB": {"Ce": 0.78}, "net_spin_moment_μB_per_formula_unit": 1.0}}, "structure": {"origin_choice": 2, "cell": {"a": 5.498, "c": 10.873}, "sites": [["Ce", "4a", 0, 0.75, 0.125], ["Pa", "4b", 0, 0.25, 0.375], ["O", "16f", 0.2676, 0, 0]], "relaxed_in": "r²SCAN", "starting_structure": "a calculated one from the Materials Project"}, "ground_state": {"method": "r²SCAN", "program": "dft", "energy_above_hull_meV_per_atom": 21}, "notes_on_the_results": {"notes": ["By their coarse meshes of k-points, the list's energies can be several meV off.", "The crystal lies 21 meV per atom above another structure of this formula, one from Alexandria in space group R-3m.", "The magnetic order is undecided, since the lowest states are too close to rank with confidence. One of them has opposed spins and no net moment, and the values are for another.", "This is the lowest state found from 15 collinear starts. The list's distances and energies, per Ce, are from rougher runs with fewer k-points, on the structure relaxed from parallel spins. With the two compared states relaxed and with the full k-points, the best other state lies 3.7 meV per Ce higher. The list leaves out further states, from +32 up.", "In its magnetic order, a distortion strains the crystal by up to 0.3%, which is averaged out in the structure that is given.", "It is a half-metal, with its gap in the minority spin. The polarisation's average reaches an edge of that gap, so the polarisation isn't a half-metal's 100% in the other spin, and the crystal may only be near one.", "Spin–orbit coupling takes the ground state's density of states at the Fermi level from 0.32 to 0.39 per eV per atom."]}}